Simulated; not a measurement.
{"material": "amorphous La₅₆Y₄₄ oxynitride with 26% N", "family": "amorphous high-κ oxides", "design": {"base": "La", "second": "Y", "second_percent": 44, "third": null, "third_percent": 0, "fourth": null, "fourth_percent": 0, "nitrogen": 26}, "nominal_atomic_percent": {"La": 24.06, "N": 14.83, "O": 42.21, "Y": 18.9}, "method": "One cell of this glass, which learned potentials quenched from the melt and DFT then relaxed. One cell's values scatter about the glass's. Springs kept the hot anions from pairing. So fast a quench leaves more disorder than a real glass has, and the composition may really crystallise or unmix. VASP then calculated the cells in r²SCAN+rVV10 at one k-point, without spin. A cell counts as relaxed if no force is over 0.15 eV/Å. A learned potential proposes how the ions follow a strain or a field, and directions in which it slides are pinned. That can leave one cell's modulus a fifth too high. The moduli are Voigt's averages, an upper bound. Neighbours are counted within 1.32 times the cation's usual distance to its three nearest anions, and their means are over the cations. The mean bond length averages each kind of bond's median. The formation energy is from the elements' crystals and molecules, whose runs had their own cutoff and k-meshes, with no correction. The electrons' responses are plain r²SCAN's. The spectrum is of independent electrons on a finer mesh, with the empty bands raised by HSE06's shift. Tauc's line is fitted where α is 30,000 to 200,000 per cm, and no gap is given where it ends well below the cells' lowest transitions. The index is at 633 nm, from ε∞ in a finite field, with that spectrum's dispersion.", "check_against_measurements": {"summary": "Against measurements on dense films and bulk glasses of oxides and oxynitrides, this method's mean error, and its root-mean-square error in a change, were: density 1% low and 5% (45 cases); Young's modulus 18% low and 21% (29 cases); index 1% high and 3% (34 cases); dielectric constant κ 3% low and 37% (76 cases); Tauc gap 13% low and 23% (31 cases, and 1 with no value). Over amorphous materials of all sorts, they were 1% high and 2% for 50 bond lengths, and 1% high and 13% for 53 coordination numbers. No formation energy or thermal conductivity was compared.", "properties": {"density": {"bar": "met", "least_change_taken_as_resolved": "12%"}, "Young's modulus": {"bar": "missed, with an error in a change of 21% (23% among films), against a bar of 11% and 64% for predicting no change", "least_change_taken_as_resolved": "26%"}, "refractive index": {"bar": "missed, with an error in a change of 4.1% among films, against a bar of 3.5% and 19% for predicting no change", "least_change_taken_as_resolved": "7%"}, "dielectric constant κ": {"bar": "missed, with an error in a change of 37% (45% among films), against a bar of 15% and 90% for predicting no change", "least_change_taken_as_resolved": "57%"}, "Tauc gap": {"bar": "missed, with an error in a change of 23%, against a bar of 9% and 39% for predicting no change", "least_change_taken_as_resolved": "26%"}, "mean bond length": {"bar": "missed, with an error in a change of 2.7% among films, against a bar of 2% and 22% for predicting no change", "least_change_taken_as_resolved": "4%"}, "mean coordination number": {"bar": "missed, with an error in a change of 13% (15% among films), against a bar of 10% and 69% for predicting no change", "least_change_taken_as_resolved": "17%"}}}, "known_limit": "In the comparison with measurements, five of nine films with much La or Zr had a calculated κ of 1.6 to 1.8 times the measured one, though two of LaLuO₃ had a third too little. So a rise in κ that comes from adding either may not be real.", "atoms_in_the_cell": {"La": 24, "N": 15, "O": 42, "Y": 19}, "density_g_per_cm3": 5.608, "youngs_modulus_gpa": 73.639, "mean_coordination": 5.512, "mean_bond_length_angstrom": 2.389, "formation_energy_ev_per_atom": -3.03, "static_dielectric_constant": 23.502, "refractive_index": 2.255, "tauc_gap_ev": 3.068, "bulk_modulus_gpa": 71.637, "shear_modulus_gpa": 27.712, "electronic_dielectric_constant": 4.775, "hse06_gap_between_levels_at_gamma_ev": 2.745, "failures": [], "structure_from_the_learned_potential": {"cubic_cell_side_angstrom": 12.089, "positions_angstrom": {"La": [[2.433, 3.811, 10.12], [3.799, 1.487, 4.209], [9.077, 9.419, 1.278], [5.36, 9.316, 1.198], [10.46, 11.75, 6.682], [0.869, 2.984, 6.535], [0.455, 11.733, 3.346], [3.041, 0.759, 0.586], [4.419, 4.562, 1.494], [9.528, 3.695, 6.068], [3.579, 0.964, 8.178], [10.253, 3.597, 9.788], [1.458, 7.268, 10.469], [7.234, 5.665, 7.489], [10.764, 9.099, 9.487], [11.885, 6.334, 6.643], [0.562, 0.229, 9.901], [2.627, 5.741, 4.362], [7.192, 8.927, 9.297], [6.427, 0.628, 1.529], [3.363, 9.772, 4.015], [6.076, 3.174, 10.804], [9.019, 8.787, 5.75], [0.481, 3.492, 2.604]], "N": [[2.938, 8.628, 6.07], [10.107, 10.37, 11.386], [10.53, 1.369, 10.375], [5.008, 3.042, 8.597], [2.975, 2.099, 6.215], [5.557, 0.048, 6.787], [4.776, 11.635, 3.106], [3.439, 8.185, 11.859], [9.236, 5.941, 1.33], [2.319, 5.102, 6.697], [4.113, 7.751, 3.059], [2.072, 5.343, 2.096], [10.589, 1.721, 5.65], [3.823, 2.923, 11.946], [4.907, 8.867, 9.099]], "O": [[6.682, 3.512, 6.122], [0.329, 10.97, 5.472], [8.486, 3.463, 8.183], [1.138, 7.64, 8.242], [11.207, 4.404, 7.616], [1.662, 9.781, 2.264], [6.948, 8.316, 11.744], [6.917, 6.545, 9.514], [8.825, 11.286, 5.004], [8.762, 1.298, 1.408], [7.106, 1.177, 9.933], [1.077, 9.719, 10.543], [0.386, 4.648, 4.638], [10.96, 3.459, 0.716], [4.648, 11.104, 0.013], [11.825, 10.905, 8.345], [7.529, 7.968, 7.18], [11.026, 8.579, 6.89], [0.524, 5.069, 10.715], [8.044, 8.124, 3.76], [10.018, 6.879, 10.64], [3.298, 5.999, 9.657], [6.705, 5.633, 3.593], [9.562, 6.187, 5.643], [4.329, 3.872, 4.072], [5.784, 5.426, 11.899], [1.983, 1.603, 2.808], [5.66, 9.497, 5.184], [10.83, 10.742, 2.09], [1.352, 2.208, 8.786], [7.324, 10.624, 1.642], [11.259, 1.452, 2.743], [8.877, 3.612, 3.62], [2.847, 0.267, 10.443], [0.721, 0.118, 0.338], [6.458, 3.099, 1.624], [0.247, 7.732, 0.514], [5.154, 6.147, 6.387], [2.811, 10.781, 8.138], [8.967, 10.544, 8.535], [7.045, 1.283, 3.806], [8.339, 4.067, 11.214]], "Y": [[7.985, 6.276, 11.536], [10.79, 1.063, 0.604], [4.928, 7.015, 10.65], [11.178, 5.885, 0.208], [0.201, 10.004, 0.484], [4.6, 9.94, 7.127], [1.156, 9.661, 7.077], [6.615, 3.491, 3.922], [8.749, 3.607, 1.257], [8.904, 12.001, 10.218], [2.274, 7.608, 1.594], [9.311, 1.168, 3.737], [3.281, 6.916, 7.544], [5.827, 7.409, 4.537], [6.774, 1.88, 7.79], [6.52, 11.468, 4.847], [4.338, 3.922, 6.564], [8.782, 6.081, 3.48], [3.4, 10.147, 10.394]]}}, "structure_relaxed_by_dft": {"cubic_cell_side_angstrom": 12.047, "positions_angstrom": {"La": [[2.436, 3.754, 10.103], [3.811, 1.525, 4.164], [9.008, 9.34, 1.413], [5.353, 9.283, 1.208], [10.436, 11.672, 6.656], [0.886, 2.974, 6.544], [0.465, 11.695, 3.321], [3.032, 0.703, 0.624], [4.384, 4.553, 1.464], [9.502, 3.68, 6.052], [3.598, 0.932, 8.139], [10.243, 3.623, 9.751], [1.447, 7.215, 10.427], [7.243, 5.685, 7.425], [10.71, 9.037, 9.455], [11.816, 6.323, 6.611], [0.568, 0.2, 9.875], [2.618, 5.731, 4.331], [7.167, 8.926, 9.273], [6.397, 0.662, 1.479], [3.336, 9.742, 3.998], [6.085, 3.18, 10.733], [8.94, 8.8, 5.707], [0.417, 3.492, 2.661]], "N": [[2.947, 8.559, 6.049], [10.068, 10.282, 11.357], [10.5, 1.358, 10.312], [5.008, 3.002, 8.548], [2.989, 2.095, 6.183], [5.568, 0.003, 6.758], [4.667, 11.622, 3.044], [3.437, 8.126, 11.809], [9.244, 5.931, 1.34], [2.287, 5.065, 6.667], [4.065, 7.702, 3.066], [1.98, 5.335, 2.096], [10.473, 1.683, 5.648], [3.851, 2.867, 11.958], [4.886, 8.83, 9.093]], "O": [[6.671, 3.473, 6.088], [0.437, 10.985, 5.46], [8.432, 3.493, 8.176], [1.111, 7.62, 8.203], [11.158, 4.408, 7.618], [1.665, 9.744, 2.226], [6.939, 8.295, 11.728], [6.957, 6.534, 9.473], [8.772, 11.238, 4.956], [8.723, 1.307, 1.337], [7.096, 1.157, 9.901], [1.07, 9.678, 10.518], [0.226, 4.703, 4.675], [10.93, 3.454, 0.697], [4.671, 11.041, 12.039], [11.798, 10.836, 8.32], [7.361, 8.031, 7.104], [10.979, 8.599, 6.761], [0.539, 5.006, 10.669], [8.119, 8.147, 3.643], [10.046, 6.785, 10.574], [3.306, 5.934, 9.626], [6.742, 5.652, 3.637], [9.389, 6.195, 5.713], [4.33, 3.909, 4.04], [5.789, 5.412, 11.858], [1.954, 1.631, 2.83], [5.637, 9.472, 5.08], [10.788, 10.594, 2.184], [1.358, 2.181, 8.738], [7.274, 10.631, 1.73], [11.191, 1.437, 2.726], [8.867, 3.615, 3.601], [2.836, 0.261, 10.425], [0.689, 0.114, 0.372], [6.456, 3.138, 1.632], [0.252, 7.702, 0.5], [5.11, 6.121, 6.366], [2.847, 10.718, 8.1], [8.933, 10.523, 8.513], [6.994, 1.302, 3.761], [8.331, 4.072, 11.186]], "Y": [[7.998, 6.274, 11.495], [10.769, 1.153, 0.57], [4.937, 6.985, 10.599], [11.182, 5.833, 0.238], [0.129, 9.956, 0.484], [4.642, 9.856, 7.092], [1.177, 9.622, 7.046], [6.604, 3.511, 3.901], [8.702, 3.612, 1.258], [8.881, 11.945, 10.226], [2.255, 7.594, 1.582], [9.258, 1.137, 3.715], [3.249, 6.866, 7.529], [5.774, 7.373, 4.548], [6.795, 1.865, 7.753], [6.487, 11.43, 4.758], [4.345, 3.913, 6.552], [8.805, 6.082, 3.493], [3.39, 10.098, 10.37]]}}, "run_times": ["melt and quench on the learned potential PET-MAD-S 1.6 (with VASP's single points, to correct its pressure), 6 runs (98 to 100 atoms): 4,513 to 14,765 s each on 4 vCPUs (AMD EPYC, Intel Xeon).", "r²SCAN+rVV10 relaxation in VASP, 6 runs (98 to 100 atoms): 763 to 1,974 s each on 16 vCPUs (AMD EPYC, Intel Xeon).", "r²SCAN response to a field in VASP, 4 runs (98 to 100 atoms): 3,227 to 5,856 s each on 16 vCPUs (AMD EPYC, Intel Xeon).", "r²SCAN+rVV10 force constants in VASP, 4 runs (98 to 100 atoms): 1,086 to 3,966 s each on 16 vCPUs (AMD EPYC, Intel Xeon).", "r²SCAN+rVV10 elastic constants in VASP, 6 runs (98 to 100 atoms): 1,727 to 3,681 s each on 16 vCPUs (AMD EPYC).", "HSE06 levels in VASP, 4 runs (98 to 100 atoms): 383 to 687 s each on 16 vCPUs (AMD EPYC, Intel Xeon).", "r²SCAN optical spectrum in VASP, 4 runs (98 to 100 atoms): 1,074 to 2,406 s each on 16 vCPUs (AMD EPYC, Intel Xeon)."]}